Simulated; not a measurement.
{"formula": "MnFe3As4", "space_group": "Pm", "property": "Bader charges", "method": {"name": "r²SCAN, with Bader's analysis of the density", "program": "our DFT code", "known_error": "In our tests on over 100 crystals, our DFT code's and VASP's mean charges of an element differed by 0.01 e in the median, and by about 0.3 e at most, in perchlorates, where our DFT code's match a calculation with all the electrons."}, "notes": ["Sites are numbered by element in the order of the structure's list, and are given only where an element's atoms differ by 0.05 e or more.", "A Bader charge is not an oxidation state: in a salt it's usually smaller, and in an alloy it also counts how the atoms share the space.", "Our own script averages the atoms' charges, and gives any maximum of the density on a bond between two like atoms of a non-metal or metalloid to those atoms.", "Electrons between the atoms, as in an electride, count as an atom's unless the density has a maximum there.", "The remaining notes are on the crystal's structure and ground state.", "r²SCAN puts the magnetic metals Cr, Fe and Co too low in energy beside many of their compounds, so one that has been made can seem unstable, most of all where that element is among its competing phases.", "r²SCAN can give a metal moments that are too large, or that the real one lacks, and can choose the wrong order."], "structure": {"cell": {"a": 5.574, "b": 3.417, "c": 6.176, "beta": 89.96}, "sites": [["Mn", "1a", 0, 0, 0], ["Fe", "1a", 0.4981, 0, 0.9134], ["Fe", "1b", 0.4858, 0.5, 0.4984], ["Fe", "1b", 0.987, 0.5, 0.4144], ["As", "1a", 0.2046, 0, 0.6279], ["As", "1a", 0.6996, 0, 0.2873], ["As", "1b", 0.2899, 0.5, 0.1359], ["As", "1b", 0.7773, 0.5, 0.7778]], "relaxed_in": "r²SCAN", "starting_structure": "a guess, made by putting other elements into another crystal's structure, and relaxing or resizing it with learned potentials"}, "values": {"mean_charges_e": {"Mn": 0.8, "Fe": 0.5, "As": -0.57}, "charges_of_unlike_sites_e": {"As1": -0.55, "As2": -0.54, "As3": -0.6, "As4": -0.6}, "mean_basin_volumes_Å3": {"Mn": 10.7, "Fe": 11.0, "As": 18.5}}, "ground_state": {"method": "r²SCAN", "program": "our DFT code", "energy_above_hull_meV_per_atom": 38, "magnetic_order": "ferrimagnetic"}, "run_times": {"this_property": ["Our DFT code, r²SCAN single point with Bader charges (8 atoms, 720 k-points, spin-polarised): 93 s on 16 vCPUs (AMD EPYC)."]}}